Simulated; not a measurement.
{"formula": "RbYCoCl6", "space_group": "C2", "property": "refractive index and optical absorption", "method": {"name": "r²SCAN+U+rVV10 by independent particles, moved to HSE06's gap, without excitons, local fields, phonons or spin–orbit coupling", "program": "dft", "known_error": "We have no test on magnets, and in our tests on 54 other crystals with direct gaps over 1.2 eV, it missed the refractive index measured below the gap by 3% on average."}, "notes": ["In a magnet one shift for all transitions is crude, and those within an ion's own shell, which colour many such crystals, are missing.", "The onsets share the error of HSE06's gap. In our tests on 44 magnetic insulators of 3d metals, HSE06 missed the measured gap, mostly an edge of absorption, by 0.7 eV on average, and was usually too wide.", "The remaining notes are on the crystal's structure and ground state.", "The crystal's structure is within 0.1 Å of space group P312.", "In our tests on five chlorides and bromides, the gap in r²SCAN with a U was up to 1.5 eV too narrow.", "r²SCAN+U+rVV10 can choose the wrong magnetic order, or give one to a crystal that really has none.", "With a U, an order of the d orbitals can distort a crystal far more than it really does."], "caution": "Some of these results are doubtful; see the notes after them.", "values": {"refractive_index_at_long_wavelengths": 1.67, "electronic_permittivity": 2.79, "refractive_index_at_589_nm": 1.69, "refractive_index_at_589_nm_by_polarisation": {"along c": 1.68, "along a": 1.7, "along b": 1.7}, "birefringence_at_long_wavelengths": 0.019, "birefringence_at_589_nm": 0.021, "abbe_number": 40, "onset_of_direct_absorption_at_1_per_μm_eV": 4.69, "onset_above_band_gap_eV": 0.09, "onset_of_direct_absorption_at_10_per_μm_eV": 5.83, "direct_absorption_at_589_nm_per_μm": 0, "efficiency_of_an_ideal_solar_cell_0.5_μm_thick_by_direct_absorption_percent": 0.0}, "structure": {"cell": {"a": 6.594, "b": 11.478, "c": 7.135, "beta": 90.09}, "sites": [["Rb", "2a", 0, 0, 0], ["Y", "2b", 0, 0.3338, 0.5], ["Co", "2b", 0, 0.6664, 0.5], ["Cl", "4c", 0.1248, 0.5097, 0.7071], ["Cl", "4c", 0.1688, 0.8106, 0.7032], ["Cl", "4c", 0.1988, 0.1798, 0.7038]], "relaxed_in": "r²SCAN+U+rVV10 (U = 2.3 eV on Co)", "starting_structure": "a calculated one from the Alexandria database"}, "ground_state": {"method": "r²SCAN+U+rVV10", "program": "dft", "energy_above_hull_meV_per_atom": 42, "magnetic_order": "ferromagnetic", "kind_of_order_is_decided_in_this_method": false}, "notes_on_the_results": {"notes": ["Every transition is moved up by 1.04 eV, which makes the least direct gap 4.67 eV, as in HSE06. The band gap in HSE06 is 4.60 eV, and without a phonon or the flip of a spin nothing is absorbed between the two.", "The transition across r²SCAN+U+rVV10's least direct gap, at Γ, is weak: its Kane energy 2|p|²/m is 0.02 eV, as a mean over polarisations. The first transition at that point whose mean Kane energy is 1 eV or more lies 2.03 eV higher.", "Some polarisation reaches 1 per μm at 4.67 eV, but from 4.78 to 5.07 eV none does, and only at 5.13 eV do they all. The first polarisation lies at 13° from a and the last along b, 90° apart. In between, the strongest absorption falls back to 0.00 per μm, at 5.02 eV.", "Up to 12 eV, the mean ε₂, smoothed by 0.1 eV, has peaks of 0.77 at 6.0 eV, 2.7 at 7.4 eV, 4.1 at 9.2 eV and 3.4 at 10.9 eV.", "A weaker band lies below the main absorption, and the onset at 1 per μm may be either's.", "The remaining notes are on the crystal's structure and ground state.", "The crystal's relaxation began in space group P312 with 9 atoms in the primitive cell, and didn't keep that symmetry.", "The magnetic order is undecided, since the lowest states are too close to rank with confidence."]}, "run_times": {"this_property": ["HSE06 single point with band energies (9 atoms, 3×3×3 k-mesh, bands at 9 k-points, spin-polarised): 1.7 min on 16 vCPUs (Intel Xeon).", "r²SCAN+U+rVV10 single point with independent-particle optics (9 atoms, 144 k-points, 36-point k-mesh for the optics, 99 bands, k·p interpolation between the k-points, spin-polarised): 57 s on 16 vCPUs (Intel Xeon).", "r²SCAN+U+rVV10 single point with independent-particle optics (9 atoms, 144 k-points, 1 k-point for the optics, 34 empty bands, spin-polarised): 73 s on 16 vCPUs (Intel Xeon).", "Together these used 62 vCPU-minutes."]}}